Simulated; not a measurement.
{"formula": "Cu2O3", "space_group": "Cmmm", "property": "magnetic ground state among collinear orders", "method": {"name": "r²SCAN", "program": "dft", "known_error": "On oxides and halides that come out as metals without a U in our tests, it told rightly whether a magnet has a net moment or is an antiferromagnet in 25 of 44, and gave moments to 32 of 38 that have no magnetic order. Its competing phases and elements may have used one too. Put on one zero, their energies agreed within 0.13 meV per atom in nine of ten, but about one magnetic run in fifty ended in another state."}, "notes": ["The moments are spins alone, and a site's is that within a sphere whose radius is about 0.4 of its atom's shortest bond.", "A label such as Cu1 counts that element's sites, in the structure's order.", "Without a U, r²SCAN can turn an insulating oxide or halide with moments into a metal.", "r²SCAN can give a metal moments that are too large, or that the real one lacks, and can choose the wrong order."], "caution": "Some of these results are doubtful; see the notes after them.", "values": {"magnetic_order": "ferromagnetic", "kind_of_order_is_decided_in_this_method": false, "net_moment_μB_per_formula_unit": 1.41, "magnetisation_T": 0.33, "site_moments_μB": {"Cu1": -0.06, "Cu3": 0.71, "O1": 0.26, "O2": 0.21}, "spin_polarisation_at_fermi_level_percent": -20, "list_of_orders": [{"order": "parallel spins", "energy_meV_per_magnetic_atom": 0}, {"order": "spins opposed in none of the Cu3–Cu3 pairs at 2.87 Å, none at 3.65 Å and all at 4.72 Å", "energy_meV_per_magnetic_atom": 5.6}, {"order": "spins opposed in none of the Cu3–Cu3 pairs at 2.87 Å, half at 3.65 Å and half at 4.72 Å", "energy_meV_per_magnetic_atom": 26}, {"order": "spins opposed in all of the Cu3–Cu3 pairs at 2.87 Å, none at 3.65 Å and all at 4.72 Å", "energy_meV_per_magnetic_atom": 32}]}, "structure": {"cell": {"a": 7.301, "b": 9.438, "c": 2.867}, "sites": [["Cu", "2a", 0, 0, 0], ["Cu", "2b", 0.5, 0, 0], ["Cu", "4f", 0.25, 0.25, 0.5], ["O", "4j", 0, 0.1301, 0.5], ["O", "8p", 0.1804, 0.3686, 0]], "relaxed_in": "r²SCAN", "starting_structure": "a calculated one from the Alexandria database"}, "ground_state": {"method": "r²SCAN", "program": "dft", "energy_above_hull_meV_per_atom": 79}, "notes_on_the_results": {"notes": ["By their coarse meshes of k-points, the list's energies can be several meV off.", "The polarisation is averaged over about 0.1 eV, and is negative since it favours the minority spin.", "Another structure of this formula, one from the Materials Project in space group Fdd2, lies 6 meV per atom below the crystal.", "The magnetic order is undecided, since the lowest states are too close to rank with confidence. One of them has opposed spins and no net moment, and the values are for another.", "This is the lowest state found from 16 collinear starts. The list's distances and energies, per magnetic atom, are from rougher runs with fewer k-points, on the structure relaxed from parallel spins. With the two compared states relaxed and with the full k-points, the best other state lies 3.4 meV per magnetic atom higher. The list leaves out further states, from +33 up. The atoms that count as magnetic here are half of the Cu."]}}